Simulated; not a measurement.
{"formula": "InSe3", "space_group": "P1", "property": "point defect", "of": {"defect": "S on Se's site", "site": ["Se", "1a", 0.5559, 0.9015, 0.8641]}, "method": {"name": "HSE06 supercell at one k-point, with the atoms held where r²SCAN+rVV10 left them after a search in PBEsol, and corrected for its size", "program": "VASP 6.6.1, with our DFT code for the band gap and the permittivities, and pydefect 0.10.1 for the correction", "known_error": "This sort of defect wasn't checked systematically, but donors' levels deeper than 0.1 eV were 0.3 eV from measured ones on average, and anion vacancies' 0.5 eV; it binds localised holes less deeply than our study in r²SCAN, by up to 2 eV in the widest gaps."}, "notes": ["An electron that might trap itself beside it wasn't sought. Only the nearest neighbours are listed, so longer bonds may be left out."], "caution": "Some of these results are doubtful; see the notes after them.", "structure": {"cell": {"a": 4.102, "b": 7.622, "c": 8.078, "alpha": 67.22, "beta": 84, "gamma": 81}, "sites": [["In", "1a", 0, 0, 0], ["In", "1a", 0.4339, 0.4613, 0.7293], ["Se", "1a", 0.2597, 0.8247, 0.5396], ["Se", "1a", 0.4144, 0.5359, 0.2465], ["Se", "1a", 0.4706, 0.2672, 0.5252], ["Se", "1a", 0.5559, 0.9015, 0.8641], ["Se", "1a", 0.9059, 0.3609, 0.9621], ["Se", "1a", 0.9793, 0.7258, 0.347]], "relaxed_in": "r²SCAN+rVV10", "starting_structure": "a calculated one from the Alexandria database"}, "values": {"host_band_gap_eV": 1.4, "stable_charges": null, "transition_levels": [{"charges": "+1/0", "above_valence_band_eV": null, "below_conduction_band_eV": null}]}, "ground_state": {"method": "r²SCAN+rVV10", "program": "our DFT code", "energy_above_hull_meV_per_atom": 85, "magnetic_order": "none"}, "notes_on_the_results": {"notes": ["Charges from +2 to −2 were calculated, in a supercell of 48 atoms whose images lie 10.9 Å apart. There, at one mean-value k-point, away from Γ, VASP relaxed 18 defect structures with PBEsol, and then, with r²SCAN+rVV10, the best at each charge that the defect held. A relaxation stops, often at its first step in the second functional, once it is predicted to gain under 4 meV more in the first or 8 meV in the second, and that gain is counted. One that runs out of steps may have up to 50 meV left. The size correction (after Kumagai and Oba) uses a static permittivity of 8.7 to 19.7 by axis. Of three sites it is on the one that is lowest at a charge of 0, by 0.02 and 0.16 eV in PBEsol. Its other charges were started only there, and on another site its levels may differ. Of the six sites that Se has, only three were calculated.", "VASP then ran HSE06 on three of the defect's structures and on the perfect cell, with the atoms held. Those are the states that were stable in r²SCAN or might become so, and the hybrid hasn't tested any other charge. The valence-band top is the perfect cell's highest level, moved by r²SCAN's step from its k-point to the true top, and the gap of 1.4 eV is HSE06's by our DFT code.", "A carrier is widely spread in the hybrid. In so small a cell its exchange with itself and the size correction then make its level too deep, so that isn't settled.", "As the Fermi level rises through the gap, the defect's charge seems to go from +1 to 0. (+1/0) isn't settled, and came out 0.10 eV above the valence-band top and 1.30 eV below the conduction-band bottom. No negative state was found to be stable in the gap (though the crossing (0/−2) lies only 0.15 eV inside the conduction band).", "Counting from the valence-band top, the study from r²SCAN+rVV10's energies, in the same gap, has (+1/0) at 0.08 eV; (0/−2) unsettled at 1.39 eV. That study's energy at a charge of +1 isn't plain r²SCAN's, whose self-interaction tends to spread a carrier. The trapped hole's energy is taken from its orbital, as calculated in the same structure without that carrier.", "At a charge of 0, it has 2 In at 2.45 Å and 1 Se at 3.02 Å, where Se had 2 In at 2.56 Å and 1 Se at 3.06 Å. At a charge of +1, with one unpaired electron and 75% of the atoms' spin on three Se, it has 2 In at 2.44 Å and 1 Se at 3.06 Å, where Se had 2 In at 2.56 Å and 1 Se at 3.06 Å.", "At a charge of +1 a carrier has a wide orbital, which in so small a cell gains up to 0.09 eV too much by exchange with itself, so it may be bound that much less.", "The remaining notes are on the crystal's structure and ground state.", "Another structure of this formula, one from Alexandria in space group P1 too but with its atoms arranged differently, lies 22 meV per atom below the crystal.", "At its size, the gap in r²SCAN+rVV10 is typically 20 to 40% too narrow, by our tests, and can be under half the real one."]}, "run_times": {"this_property": ["Our DFT code, r²SCAN single point (8 atoms, 48 k-points): 16 s on 4 vCPUs (AMD EPYC).", "Our DFT code, r²SCAN single point (8 atoms, 180 k-points): 14 s on 16 vCPUs (AMD EPYC).", "Our DFT code, r²SCAN single point with band energies (8 atoms, 96 k-points, bands at 298 k-points): 22 s on 16 vCPUs (AMD EPYC).", "Our DFT code, r²SCAN single point with band energies (8 atoms, 96 k-points, bands at 22 k-points): 32 s on 4 vCPUs (AMD EPYC).", "Our DFT code, HSE06 single point with band energies (8 atoms, 72 k-points, bands at 5 k-points): 6.3 min on 16 vCPUs (Intel Xeon).", "Our DFT code, r²SCAN single point with band energies (8 atoms, 96 k-points, bands at 4 k-points): 28 s on 4 vCPUs (Intel Xeon).", "Our DFT code, r²SCAN DFPT Γ-point phonons, permittivity and Born charges with their ground state (8 atoms, 96 k-points, further k-points of its own for the field's response): 4.1 min on 16 vCPUs (Intel Xeon).", "pydefect, finite-size charge corrections, 23 runs: 2 to 4 s each on 4 vCPUs, summing to 52 s.", "Its runs, timed or not, include those on the perfect crystal, and the semilocal search for the defect's structures."]}}